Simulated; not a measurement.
{"series": "A free film of a compound in the phase tetragonal (P4₂/nmc) with (112) faces, 8 layers of cations thick, in a 2×1 cell, at its crystal's own lattice, bare", "what_changes": "the compound", "about": "These values are gathered from the members' own records, and the series may have further members that aren't given here. A pair of members is compared in the methods that have both. The methods disagree on it if two put it in opposite orders, each by more than any stated margin, and it's otherwise too close to tell if one is within that margin. Signs are counted likewise. A percentage is null where the mean size is within the margin. Agreement between methods doesn't show that they're right.", "quantities": [{"quantity": "the mean surface energy of its two faces, in J/m²", "methods_and_checks": ["Single points, in VASP unless another code is named, on r²SCAN+rVV10 structures that the learned potential PET-MAD searched, at 0 K with static nuclei. One-shot HSE06 is HSE06's energy and levels on r²SCAN+rVV10's orbitals, without self-consistency. r²SCAN+rVV10's bare surface energies, as means over Wulff shapes, against 17 measured on oxides, nearly all by calorimetry on powders: 28% off on average (our mark is 25%), and 7 are too large in size; the changes between them are 79% off (mark 50%), and 37 of 49 go the right way. This missed our marks. The measurements disagree too: monoclinic ZrO2 has 3.45 J/m² by its heat of solution (Radha et al., 2009), and 1.93 by that of adsorbing water (Drazin and Castro, 2015). r²SCAN+rVV10's shifts of the outer atoms, against 18 from diffraction on TiO2, Al2O3, MgO and ZnO: 64% off on average (our mark is 40%), and 12 are too large in size; 16 of 18 have the right sign. This missed our marks. A search with twice the effort, from another seed, found a lower form, by over 0.02 J/m², in 0 of 40 bare films that keep their phase. The largest gain was 0.00 J/m², or 0% of their mean surface energy. The records give the forms so found, but a film with no such start may have missed as much."], "members": [{"member": "HfO2", "note": "A film that we count as having left this phase is 0.02 J/m² lower in r²SCAN+rVV10. It may be partway to the cubic P-43m (the rhombohedral R3m phase before any strain) phase, whose crystal, turned and evenly strained, fits its middle better than its own does: the atoms are a root-mean-square 0.19 Å off, against 0.22. It was cut through a plane of cations, which left at least one face grooved or stepped, with its outer plane only partly filled. Its layers here are equal groups of cations in order of their heights as cut, and one may span two planes. Its faces have since rearranged, and a cation has moved by 1.9 Å. ", "r²SCAN+rVV10": 1.801, "r²SCAN": 1.454, "PBEsol": 1.384, "LDA": 1.747, "one-shot HSE06": 1.219}, {"member": "ZrO2", "note": "It was cut through a plane of cations, which left at least one face grooved or stepped, with its outer plane only partly filled. Its layers here are equal groups of cations in order of their heights as cut, and one may span two planes.", "r²SCAN+rVV10": 1.721, "r²SCAN": 1.482, "PBEsol": 1.381, "LDA": 1.6, "one-shot HSE06": 1.367}, {"member": "Hf0.5Zr0.5O2", "note": "It was cut through a plane of cations, which left at least one face grooved or stepped, with its outer plane only partly filled. Its layers here are equal groups of cations in order of their heights as cut, and one may span two planes. Its faces have since rearranged, and a cation has moved by 1.9 Å. ", "r²SCAN+rVV10": 1.759, "r²SCAN": 1.426, "PBEsol": 1.36, "LDA": 1.722, "one-shot HSE06": 1.206}], "agreement": {"margin": 0.02, "all methods": {"on_each_member's_sign": {"agree": 3, "disagree": 0}, "on_each_pair's_order": {"agree": 0, "disagree": 2, "too_close_to_tell": 1}}, "r²SCAN against r²SCAN+rVV10": {"on_each_member's_sign": {"agree": 3, "disagree": 0}, "on_each_pair's_order": {"agree": 1, "disagree": 2}, "mean_difference": -0.306, "mean_absolute_difference_as_percent_of_the_mean_size": 17.4, "mean_absolute_difference_in_changes_between_members_as_percent_of_their_mean_size": 135.0}, "PBEsol against r²SCAN+rVV10": {"on_each_member's_sign": {"agree": 3, "disagree": 0}, "on_each_pair's_order": {"agree": 1, "disagree": 1, "too_close_to_tell": 1}, "mean_difference": -0.385, "mean_absolute_difference_as_percent_of_the_mean_size": 21.9, "mean_absolute_difference_in_changes_between_members_as_percent_of_their_mean_size": 96.3}, "LDA against r²SCAN+rVV10": {"on_each_member's_sign": {"agree": 3, "disagree": 0}, "on_each_pair's_order": {"agree": 3, "disagree": 0}, "mean_difference": -0.0707, "mean_absolute_difference_as_percent_of_the_mean_size": 4.0, "mean_absolute_difference_in_changes_between_members_as_percent_of_their_mean_size": 105.0}, "one-shot HSE06 against r²SCAN+rVV10": {"on_each_member's_sign": {"agree": 3, "disagree": 0}, "on_each_pair's_order": {"agree": 0, "disagree": 2, "too_close_to_tell": 1}, "mean_difference": -0.496, "mean_absolute_difference_as_percent_of_the_mean_size": 28.2, "mean_absolute_difference_in_changes_between_members_as_percent_of_their_mean_size": 285.0}}}, {"quantity": "the film's energy over the compound's usual crystal, in meV per cation", "methods_and_checks": ["Single points, in VASP unless another code is named, on r²SCAN+rVV10 structures that the learned potential PET-MAD searched, at 0 K with static nuclei. One-shot HSE06 is HSE06's energy and levels on r²SCAN+rVV10's orbitals, without self-consistency. r²SCAN+rVV10's bare surface energies, as means over Wulff shapes, against 17 measured on oxides, nearly all by calorimetry on powders: 28% off on average (our mark is 25%), and 7 are too large in size; the changes between them are 79% off (mark 50%), and 37 of 49 go the right way. This missed our marks. The measurements disagree too: monoclinic ZrO2 has 3.45 J/m² by its heat of solution (Radha et al., 2009), and 1.93 by that of adsorbing water (Drazin and Castro, 2015). r²SCAN+rVV10's shifts of the outer atoms, against 18 from diffraction on TiO2, Al2O3, MgO and ZnO: 64% off on average (our mark is 40%), and 12 are too large in size; 16 of 18 have the right sign. This missed our marks. A search with twice the effort, from another seed, found a lower form, by over 0.02 J/m², in 0 of 40 bare films that keep their phase. The largest gain was 0.00 J/m², or 0% of their mean surface energy. The records give the forms so found, but a film with no such start may have missed as much."], "members": [{"member": "HfO2", "note": "A film that we count as having left this phase is 0.02 J/m² lower in r²SCAN+rVV10. It may be partway to the cubic P-43m (the rhombohedral R3m phase before any strain) phase, whose crystal, turned and evenly strained, fits its middle better than its own does: the atoms are a root-mean-square 0.19 Å off, against 0.22. It was cut through a plane of cations, which left at least one face grooved or stepped, with its outer plane only partly filled. Its layers here are equal groups of cations in order of their heights as cut, and one may span two planes. Its faces have since rearranged, and a cation has moved by 1.9 Å. ", "r²SCAN+rVV10": 638.8, "r²SCAN": 560.0, "PBEsol": 527.5, "LDA": 610.3, "one-shot HSE06": 501.2}, {"member": "ZrO2", "note": "It was cut through a plane of cations, which left at least one face grooved or stepped, with its outer plane only partly filled. Its layers here are equal groups of cations in order of their heights as cut, and one may span two planes.", "r²SCAN+rVV10": 557.5, "r²SCAN": 507.5, "PBEsol": 477.3, "LDA": 516.5, "one-shot HSE06": 491.1}, {"member": "Hf0.5Zr0.5O2", "note": "It was cut through a plane of cations, which left at least one face grooved or stepped, with its outer plane only partly filled. Its layers here are equal groups of cations in order of their heights as cut, and one may span two planes. Its faces have since rearranged, and a cation has moved by 1.9 Å. ", "r²SCAN+rVV10": 598.0, "r²SCAN": 522.0, "PBEsol": 495.7, "LDA": 577.4, "one-shot HSE06": 470.8}], "agreement": {"margin": 3.0, "all methods": {"on_each_member's_sign": {"agree": 3, "disagree": 0}, "on_each_pair's_order": {"agree": 2, "disagree": 1}}, "r²SCAN against r²SCAN+rVV10": {"on_each_member's_sign": {"agree": 3, "disagree": 0}, "on_each_pair's_order": {"agree": 3, "disagree": 0}, "mean_difference": -68.3, "mean_absolute_difference_as_percent_of_the_mean_size": 11.4, "mean_absolute_difference_in_changes_between_members_as_percent_of_their_mean_size": 35.4}, "PBEsol against r²SCAN+rVV10": {"on_each_member's_sign": {"agree": 3, "disagree": 0}, "on_each_pair's_order": {"agree": 3, "disagree": 0}, "mean_difference": -97.9, "mean_absolute_difference_as_percent_of_the_mean_size": 16.4, "mean_absolute_difference_in_changes_between_members_as_percent_of_their_mean_size": 38.3}, "LDA against r²SCAN+rVV10": {"on_each_member's_sign": {"agree": 3, "disagree": 0}, "on_each_pair's_order": {"agree": 3, "disagree": 0}, "mean_difference": -30.0, "mean_absolute_difference_as_percent_of_the_mean_size": 5.0, "mean_absolute_difference_in_changes_between_members_as_percent_of_their_mean_size": 25.1}, "one-shot HSE06 against r²SCAN+rVV10": {"on_each_member's_sign": {"agree": 3, "disagree": 0}, "on_each_pair's_order": {"agree": 2, "disagree": 1}, "mean_difference": -110.0, "mean_absolute_difference_as_percent_of_the_mean_size": 18.5, "mean_absolute_difference_in_changes_between_members_as_percent_of_their_mean_size": 87.6}}}, {"quantity": "the film's gap, in eV", "methods_and_checks": ["Single points, in VASP unless another code is named, on r²SCAN+rVV10 structures that the learned potential PET-MAD searched, at 0 K with static nuclei. One-shot HSE06 is HSE06's energy and levels on r²SCAN+rVV10's orbitals, without self-consistency. The crystals' ionisation energies in HSE06, one-shot or self-consistent, against 9 from photoemission on oxides and GaN: 7% off on average (our mark is 10%), and 3 are too large in size; the changes between them are 71% off (mark 50%), and 24 of 27 go the right way. This missed our marks. A search with twice the effort, from another seed, found a lower form, by over 0.02 J/m², in 0 of 40 bare films that keep their phase. The largest gain was 0.00 J/m², or 0% of their mean surface energy. The records give the forms so found, but a film with no such start may have missed as much. One-shot gaps are wider than self-consistent ones by 10% in TiO2, 32% in CeO2, and within 5% of them in our other compounds that had both."], "members": [{"member": "HfO2", "note": "A film that we count as having left this phase is 0.02 J/m² lower in r²SCAN+rVV10. It may be partway to the cubic P-43m (the rhombohedral R3m phase before any strain) phase, whose crystal, turned and evenly strained, fits its middle better than its own does: the atoms are a root-mean-square 0.19 Å off, against 0.22. It was cut through a plane of cations, which left at least one face grooved or stepped, with its outer plane only partly filled. Its layers here are equal groups of cations in order of their heights as cut, and one may span two planes. Its faces have since rearranged, and a cation has moved by 1.9 Å. ", "r²SCAN+rVV10": 4.31, "one-shot HSE06": 5.58}, {"member": "ZrO2", "note": "It was cut through a plane of cations, which left at least one face grooved or stepped, with its outer plane only partly filled. Its layers here are equal groups of cations in order of their heights as cut, and one may span two planes.", "r²SCAN+rVV10": 4.32, "one-shot HSE06": 5.54}, {"member": "Hf0.5Zr0.5O2", "note": "It was cut through a plane of cations, which left at least one face grooved or stepped, with its outer plane only partly filled. Its layers here are equal groups of cations in order of their heights as cut, and one may span two planes. Its faces have since rearranged, and a cation has moved by 1.9 Å. ", "r²SCAN+rVV10": 4.01, "one-shot HSE06": 5.28}], "agreement": {"margin": 0.05, "one-shot HSE06 against r²SCAN+rVV10": {"on_each_member's_sign": {"agree": 3, "disagree": 0}, "on_each_pair's_order": {"agree": 2, "disagree": 0, "too_close_to_tell": 1}, "mean_difference": 1.25, "mean_absolute_difference_as_percent_of_the_mean_size": 29.7, "mean_absolute_difference_in_changes_between_members_as_percent_of_their_mean_size": 16.1}}}, {"quantity": "the crystal's ionisation energy through the film's faces, as their mean, in eV", "methods_and_checks": ["Single points, in VASP unless another code is named, on r²SCAN+rVV10 structures that the learned potential PET-MAD searched, at 0 K with static nuclei. One-shot HSE06 is HSE06's energy and levels on r²SCAN+rVV10's orbitals, without self-consistency. The crystals' ionisation energies in HSE06, one-shot or self-consistent, against 9 from photoemission on oxides and GaN: 7% off on average (our mark is 10%), and 3 are too large in size; the changes between them are 71% off (mark 50%), and 24 of 27 go the right way. This missed our marks. A search with twice the effort, from another seed, found a lower form, by over 0.02 J/m², in 0 of 40 bare films that keep their phase. The largest gain was 0.00 J/m², or 0% of their mean surface energy. The records give the forms so found, but a film with no such start may have missed as much. One-shot gaps are wider than self-consistent ones by 10% in TiO2, 32% in CeO2, and within 5% of them in our other compounds that had both."], "members": [{"member": "HfO2", "note": "A film that we count as having left this phase is 0.02 J/m² lower in r²SCAN+rVV10. It may be partway to the cubic P-43m (the rhombohedral R3m phase before any strain) phase, whose crystal, turned and evenly strained, fits its middle better than its own does: the atoms are a root-mean-square 0.19 Å off, against 0.22. It was cut through a plane of cations, which left at least one face grooved or stepped, with its outer plane only partly filled. Its layers here are equal groups of cations in order of their heights as cut, and one may span two planes. Its faces have since rearranged, and a cation has moved by 1.9 Å. ", "r²SCAN+rVV10": 8.05, "one-shot HSE06": 8.76}, {"member": "ZrO2", "note": "It was cut through a plane of cations, which left at least one face grooved or stepped, with its outer plane only partly filled. Its layers here are equal groups of cations in order of their heights as cut, and one may span two planes.", "r²SCAN+rVV10": 6.72, "one-shot HSE06": 7.44}, {"member": "Hf0.5Zr0.5O2", "note": "It was cut through a plane of cations, which left at least one face grooved or stepped, with its outer plane only partly filled. Its layers here are equal groups of cations in order of their heights as cut, and one may span two planes. Its faces have since rearranged, and a cation has moved by 1.9 Å. ", "r²SCAN+rVV10": 7.96, "one-shot HSE06": 8.66}], "agreement": {"margin": 0.05, "one-shot HSE06 against r²SCAN+rVV10": {"on_each_member's_sign": {"agree": 3, "disagree": 0}, "on_each_pair's_order": {"agree": 3, "disagree": 0}, "mean_difference": 0.71, "mean_absolute_difference_as_percent_of_the_mean_size": 9.4, "mean_absolute_difference_in_changes_between_members_as_percent_of_their_mean_size": 1.5}}}, {"quantity": "the mean surface stress, in N/m", "methods_and_checks": ["Single points, in VASP unless another code is named, on r²SCAN+rVV10 structures that the learned potential PET-MAD searched, at 0 K with static nuclei. One-shot HSE06 is HSE06's energy and levels on r²SCAN+rVV10's orbitals, without self-consistency. It hasn't been checked against measurements. A search with twice the effort, from another seed, found a lower form, by over 0.02 J/m², in 0 of 40 bare films that keep their phase. The largest gain was 0.00 J/m², or 0% of their mean surface energy. The records give the forms so found, but a film with no such start may have missed as much."], "members": [{"member": "HfO2", "note": "A film that we count as having left this phase is 0.02 J/m² lower in r²SCAN+rVV10. It may be partway to the cubic P-43m (the rhombohedral R3m phase before any strain) phase, whose crystal, turned and evenly strained, fits its middle better than its own does: the atoms are a root-mean-square 0.19 Å off, against 0.22. It was cut through a plane of cations, which left at least one face grooved or stepped, with its outer plane only partly filled. Its layers here are equal groups of cations in order of their heights as cut, and one may span two planes. Its faces have since rearranged, and a cation has moved by 1.9 Å. ", "r²SCAN+rVV10": 2.48}, {"member": "ZrO2", "note": "It was cut through a plane of cations, which left at least one face grooved or stepped, with its outer plane only partly filled. Its layers here are equal groups of cations in order of their heights as cut, and one may span two planes.", "r²SCAN+rVV10": 2.26}, {"member": "Hf0.5Zr0.5O2", "note": "It was cut through a plane of cations, which left at least one face grooved or stepped, with its outer plane only partly filled. Its layers here are equal groups of cations in order of their heights as cut, and one may span two planes. Its faces have since rearranged, and a cation has moved by 1.9 Å. ", "r²SCAN+rVV10": 2.34}]}]}